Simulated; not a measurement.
{"formula": "RaBAsO5", "space_group": "P3_121", "property": "spin–orbit splittings at the band edges", "method": {"name": "r²SCAN with spin–orbit coupling", "program": "dft", "known_error": "In our tests on 11 semiconductors with no atom heavier than tellurium, r²SCAN's split-off energies were typically 5% under the measured ones (in Carrier and Wei, arXiv:cond-mat/0403409), while its gaps are usually too narrow, and its spin splittings have had only one test against measurement (Sakano et al., arXiv:1205.3005)."}, "notes": ["The bands, and so the gap, were made self-consistent with spin–orbit coupling, with no atom moved.", "The remaining notes are on the crystal's structure and ground state.", "Nearly all the compounds of Ra from which the hull is built are copies of like elements' compounds, so a missing competing phase is likelier than usual.", "The gap in r²SCAN is typically 20 to 30% too narrow, by our tests."], "structure": {"cell": {"a": 7.452, "c": 7.215}, "sites": [["Ra", "3a", 0.392, 0, "1/3"], ["B", "3a", 0.9065, 0, "1/3"], ["As", "3b", 0.3877, 0, "5/6"], ["O", "3b", 0.9724, 0, "5/6"], ["O", "6c", 0.1389, 0.3151, 0.0226], ["O", "6c", 0.1546, 0.5772, 0.3074]], "relaxed_in": "r²SCAN", "starting_structure": "a guess, made by putting other elements into another crystal's structure, with its cell estimated from like compounds, by learned potentials and a fit to DFT's volumes"}, "values": {"r²SCAN_gap_without_the_coupling_eV": 4.49, "r²SCAN_gap_with_the_coupling_eV": 4.49, "valence_top_at": "Γ", "conduction_bottom_at": "Γ", "valence_spin_splitting_meV": 0, "valence_spin_splitting_coefficient_α_eV_Å": "under 0.05", "conduction_spin_splitting_meV": 0, "conduction_spin_splitting_coefficient_α_eV_Å": "under 0.05"}, "ground_state": {"method": "r²SCAN", "program": "dft", "energy_above_hull_meV_per_atom": 0, "magnetic_order": "none"}, "notes_on_the_results": {"notes": ["Without the coupling, neither edge is a threefold level that lies clear of the other bands, so no split-off energy is given.", "Spins at the valence edge: the band's two branches lie within 1 meV of each other. Near Γ they have no splitting that is linear in k, or one with a coefficient under 0.05 eV Å. The fit gives about 0.021, which is too small to be resolved here.", "Spins at the conduction edge: the band's two branches lie within 1 meV of each other. Near Γ they have no splitting that is linear in k, or one with a coefficient under 0.05 eV Å. The fit gives about 0.008, which is too small to be resolved here."]}, "run_times": {"this_property": ["r²SCAN+SOC single point with band energies (24 atoms, 36 k-points, with a search for the band edges over many further k-points): 4.2 min on 16 vCPUs (AMD EPYC)."]}}